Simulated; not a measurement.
{"series": "Ions by the loss of F from CH2FX, in the gas", "what_changes": "the ligand X", "about": "These values are gathered from the members' own records, and the series may have further members that aren't given here. A pair of members is compared in the methods that have both. The methods disagree on it if two put it in opposite orders, each by more than any stated margin, and it's otherwise too close to tell if one is within that margin. Signs are counted likewise. A percentage is null where the mean size is within the margin. Agreement between methods doesn't show that they're right.", "quantities": [{"quantity": "the threshold at 0 K of dissociative attachment, with the electron on what is lost, in eV", "methods_and_checks": ["A threshold is the least energy that an electron has to bring for the parts at rest, with no barrier or resonance calculated, and a negative one means that the step gives out energy. Single points in PySCF, in a triple-zeta basis with diffuse functions (quadruple zeta for CCSD(T)), on ωB97X-D3(BJ) structures, with a shared spin–orbit shift and, unless the value is vertical, zero-point energy. A member may never have been made. Each ion has the lowest form that any start reached. Other isomers weren't searched for, and may lie lower. Thresholds of attachment aren't checked against measurements."], "members": [{"member": "e⁻ + CH2FCl → CH2Cl + F⁻ (X = Cl)", "ωB97M-V": 1.36, "PBE0-D3(BJ)": 1.34, "r²SCAN-D4": 1.23, "B2GP-PLYP-D3(BJ)": 1.24, "CCSD(T)": 1.32}, {"member": "e⁻ + CH2FBr → CH2Br + F⁻ (X = Br)", "ωB97M-V": 1.36, "PBE0-D3(BJ)": 1.35, "r²SCAN-D4": 1.24, "B2GP-PLYP-D3(BJ)": 1.24, "CCSD(T)": 1.3}, {"member": "e⁻ + CH2FI → CH2I + F⁻ (X = I)", "ωB97M-V": 1.3, "PBE0-D3(BJ)": 1.29, "r²SCAN-D4": 1.18, "B2GP-PLYP-D3(BJ)": 1.17, "CCSD(T)": 1.22}], "agreement": {"margin": 0.05, "all methods": {"on_each_member's_sign": {"agree": 3, "disagree": 0}, "on_each_pair's_order": {"agree": 1, "disagree": 0, "too_close_to_tell": 2}}, "PBE0-D3(BJ) against ωB97M-V": {"on_each_member's_sign": {"agree": 3, "disagree": 0}, "on_each_pair's_order": {"agree": 1, "disagree": 0, "too_close_to_tell": 2}, "mean_difference": -0.0133, "mean_absolute_difference_as_percent_of_the_mean_size": 1.0, "mean_absolute_difference_in_changes_between_members_as_percent_of_their_mean_size": null}, "r²SCAN-D4 against ωB97M-V": {"on_each_member's_sign": {"agree": 3, "disagree": 0}, "on_each_pair's_order": {"agree": 1, "disagree": 0, "too_close_to_tell": 2}, "mean_difference": -0.123, "mean_absolute_difference_as_percent_of_the_mean_size": 9.2, "mean_absolute_difference_in_changes_between_members_as_percent_of_their_mean_size": null}, "B2GP-PLYP-D3(BJ) against ωB97M-V": {"on_each_member's_sign": {"agree": 3, "disagree": 0}, "on_each_pair's_order": {"agree": 2, "disagree": 0, "too_close_to_tell": 1}, "mean_difference": -0.123, "mean_absolute_difference_as_percent_of_the_mean_size": 9.2, "mean_absolute_difference_in_changes_between_members_as_percent_of_their_mean_size": null}, "CCSD(T) against ωB97M-V": {"on_each_member's_sign": {"agree": 3, "disagree": 0}, "on_each_pair's_order": {"agree": 2, "disagree": 0, "too_close_to_tell": 1}, "mean_difference": -0.06, "mean_absolute_difference_as_percent_of_the_mean_size": 4.5, "mean_absolute_difference_in_changes_between_members_as_percent_of_their_mean_size": null}}}, {"quantity": "the threshold at 0 K of dissociative ionisation, in eV", "methods_and_checks": ["A threshold is the least energy that an electron has to bring for the parts at rest, with no barrier or resonance calculated, and a negative one means that the step gives out energy. Single points in PySCF, in a triple-zeta basis with diffuse functions (quadruple zeta for CCSD(T)), on ωB97X-D3(BJ) structures, with a shared spin–orbit shift and, unless the value is vertical, zero-point energy. A member may never have been made. Each ion has the lowest form that any start reached. Other isomers weren't searched for, and may lie lower. The check that follows covers only the members that are marked as within it. On 16 measured thresholds of dissociative ionisation (of halomethanes, three hydrides and three carbonyls), ωB97M-V is off by a mean of 0.25 eV (2.1%), which passes the limit of 3% that was set beforehand, as do its trends."], "members": [{"member": "e⁻ + CH2FCl → CH2Cl⁺ + F + 2 e⁻ (X = Cl)", "note": "It's within the check.", "ωB97M-V": 13.36, "PBE0-D3(BJ)": 13.42, "r²SCAN-D4": 13.46, "B2GP-PLYP-D3(BJ)": 13.3, "CCSD(T)": 13.36}, {"member": "e⁻ + CH2FBr → CH2Br⁺ + F + 2 e⁻ (X = Br)", "note": "It's within the check.", "ωB97M-V": 13.26, "PBE0-D3(BJ)": 13.28, "r²SCAN-D4": 13.32, "B2GP-PLYP-D3(BJ)": 13.16, "CCSD(T)": 13.2}, {"member": "e⁻ + CH2FI → CH2I⁺ + F + 2 e⁻ (X = I)", "note": "It's within the check.", "ωB97M-V": 12.99, "PBE0-D3(BJ)": 12.97, "r²SCAN-D4": 12.99, "B2GP-PLYP-D3(BJ)": 12.82, "CCSD(T)": 12.82}], "agreement": {"margin": 0.05, "all methods": {"on_each_member's_sign": {"agree": 3, "disagree": 0}, "on_each_pair's_order": {"agree": 3, "disagree": 0}}, "PBE0-D3(BJ) against ωB97M-V": {"on_each_member's_sign": {"agree": 3, "disagree": 0}, "on_each_pair's_order": {"agree": 3, "disagree": 0}, "mean_difference": 0.02, "mean_absolute_difference_as_percent_of_the_mean_size": 0.3, "mean_absolute_difference_in_changes_between_members_as_percent_of_their_mean_size": 21.6}, "r²SCAN-D4 against ωB97M-V": {"on_each_member's_sign": {"agree": 3, "disagree": 0}, "on_each_pair's_order": {"agree": 3, "disagree": 0}, "mean_difference": 0.0533, "mean_absolute_difference_as_percent_of_the_mean_size": 0.4, "mean_absolute_difference_in_changes_between_members_as_percent_of_their_mean_size": 27.0}, "B2GP-PLYP-D3(BJ) against ωB97M-V": {"on_each_member's_sign": {"agree": 3, "disagree": 0}, "on_each_pair's_order": {"agree": 3, "disagree": 0}, "mean_difference": -0.11, "mean_absolute_difference_as_percent_of_the_mean_size": 0.8, "mean_absolute_difference_in_changes_between_members_as_percent_of_their_mean_size": 29.7}, "CCSD(T) against ωB97M-V": {"on_each_member's_sign": {"agree": 3, "disagree": 0}, "on_each_pair's_order": {"agree": 3, "disagree": 0}, "mean_difference": -0.0767, "mean_absolute_difference_as_percent_of_the_mean_size": 0.6, "mean_absolute_difference_in_changes_between_members_as_percent_of_their_mean_size": 45.9}}}, {"quantity": "the threshold at 0 K of dissociative attachment, with the electron on what remains, in eV", "methods_and_checks": ["A threshold is the least energy that an electron has to bring for the parts at rest, with no barrier or resonance calculated, and a negative one means that the step gives out energy. Single points in PySCF, in a triple-zeta basis with diffuse functions (quadruple zeta for CCSD(T)), on ωB97X-D3(BJ) structures, with a shared spin–orbit shift and, unless the value is vertical, zero-point energy. A member may never have been made. Each ion has the lowest form that any start reached. Other isomers weren't searched for, and may lie lower. Thresholds of attachment aren't checked against measurements."], "members": [{"member": "e⁻ + CH2FCl → CH2Cl⁻ + F (X = Cl)", "ωB97M-V": 4.03, "PBE0-D3(BJ)": 4.08, "r²SCAN-D4": 4.07, "B2GP-PLYP-D3(BJ)": 4.03, "CCSD(T)": 4.0}, {"member": "e⁻ + CH2FBr → CH2Br⁻ + F (X = Br)", "ωB97M-V": 3.8, "PBE0-D3(BJ)": 3.84, "r²SCAN-D4": 3.83, "B2GP-PLYP-D3(BJ)": 3.79, "CCSD(T)": 3.74}, {"member": "e⁻ + CH2FI → CH2I⁻ + F (X = I)", "ωB97M-V": 3.51, "PBE0-D3(BJ)": 3.53, "r²SCAN-D4": 3.53, "B2GP-PLYP-D3(BJ)": 3.5, "CCSD(T)": 3.44}], "agreement": {"margin": 0.05, "all methods": {"on_each_member's_sign": {"agree": 3, "disagree": 0}, "on_each_pair's_order": {"agree": 3, "disagree": 0}}, "PBE0-D3(BJ) against ωB97M-V": {"on_each_member's_sign": {"agree": 3, "disagree": 0}, "on_each_pair's_order": {"agree": 3, "disagree": 0}, "mean_difference": 0.0367, "mean_absolute_difference_as_percent_of_the_mean_size": 1.0, "mean_absolute_difference_in_changes_between_members_as_percent_of_their_mean_size": 5.8}, "r²SCAN-D4 against ωB97M-V": {"on_each_member's_sign": {"agree": 3, "disagree": 0}, "on_each_pair's_order": {"agree": 3, "disagree": 0}, "mean_difference": 0.03, "mean_absolute_difference_as_percent_of_the_mean_size": 0.8, "mean_absolute_difference_in_changes_between_members_as_percent_of_their_mean_size": 3.8}, "B2GP-PLYP-D3(BJ) against ωB97M-V": {"on_each_member's_sign": {"agree": 3, "disagree": 0}, "on_each_pair's_order": {"agree": 3, "disagree": 0}, "mean_difference": -0.00667, "mean_absolute_difference_as_percent_of_the_mean_size": 0.2, "mean_absolute_difference_in_changes_between_members_as_percent_of_their_mean_size": 1.9}, "CCSD(T) against ωB97M-V": {"on_each_member's_sign": {"agree": 3, "disagree": 0}, "on_each_pair's_order": {"agree": 3, "disagree": 0}, "mean_difference": -0.0533, "mean_absolute_difference_as_percent_of_the_mean_size": 1.4, "mean_absolute_difference_in_changes_between_members_as_percent_of_their_mean_size": 7.7}}}]}